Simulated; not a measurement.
{"title": "Oxidant's insertion, on α-cristobalite SiO₂(101) with 4.9 single silanols per nm²: first ZrCp(NMe₂)₃ binds at O–H and loses NMe₂ as HNMe₂; and in this step O₃ adds across a C–C bond of the grafted group's Cp", "sort": "oxidant's insertion", "process": "Steps of this sort occur in a co-reactant's half-cycle of atomic layer deposition. These molecules and this surface are one of many combinations that were calculated for comparison, and need not be a working process.", "equation": "O–Zr(C₅H₅)(NMe₂)₂* + O₃ → O–Zr(NMe₂)₂(C₅H₅O₃)*", "notation": "A star marks what is bound to the surface. The atoms before a grafted atom count the surface's hydrogens that its ligands have taken, and it may be bonded to more. Cp is cyclopentadienyl and NMe₂ is dimethylamido.", "surface": "α-cristobalite SiO₂(101) with 4.9 single silanols per nm², carrying the product of O–H* + ZrCp(NMe₂)₃ → O–Zr(C₅H₅)(NMe₂)₂* + HNMe₂. Its Zr atom is bonded to one O of the face's own", "molecules": ["ZrCp(NMe₂)₃, (cyclopentadienyl)tris(dimethylamido)zirconium", "O₃, ozone"], "series": [{"series": "on several surfaces: first ZrCp(NMe₂)₃ binds at X–H and loses NMe₂ as HNMe₂; and in this step O₃ adds across a C–C bond of the grafted group's Cp", "what_changes": "the surface", "here": "α-cristobalite SiO₂(101) with 4.9 single silanols per nm²"}, {"series": "on α-cristobalite SiO₂(101) with 4.9 single silanols per nm²: first M(C₅H₅)(NMe₂)₃ binds at O–H and loses NMe₂ as HNMe₂; and in this step O₃ adds across a C–C bond of the grafted group's Cp", "what_changes": "the central atom M", "here": "Zr"}], "method": {"slab": "The slab was cut from the bulk crystal, with two sheets of tetrahedra. Its lowest layers are held at the bulk's places, and their cut bonds are capped with H. Its top was annealed with the learned potential PET-MAD-S 1.6, and r²SCAN+rVV10 then chose among several forms. The cell has r²SCAN+rVV10's own lattice constants. For this record DFT relaxed all but the 40 held atoms of the slab's 140 (ZrSi₃₂C₉H₃₂N₂O₆₄), in a periodic cell of 12.86 by 12.86 Å at 99° (1.63 nm²) that is 25 Å high.", "dft": "Plane-wave PAW DFT in our DFT code, with a cutoff of 540 eV (around which the plane waves fade out), the Γ point alone, Gaussian smearing of 0.01 eV and a dipole correction. Each gas is one molecule in a box, at the same cutoff. Structures were converged on r²SCAN+rVV10's own forces, to 0.03 eV/Å unless a doubt says otherwise, by our optimiser, in which a learned potential only chooses the next point. Each energy is then a single point with a search for lower electronic states, magnetic ones included. The values in HSE06-D3(BJ), rev-vdW-DF2 and RPBE are such single points on r²SCAN+rVV10's structures, and not those methods' own minima or saddles. RPBE has no dispersion term, so can put a state that dispersion binds, as it does a large adsorbed molecule, far too high.", "search": "Paths were searched with the potential PET-MAD (PET-MAD-S 1.6, learned from r²SCAN without spin), with D3(BJ) added. From 5 choices of reacting atoms it relaxed 250 poses with the bonds half made, tried to climb from 37 of them to saddles, and drove the bonds from 20 other starts, and found 19 paths, repeats included. A second learned potential made 149 further searches for saddles and relaxed 200 poses of the adsorbed gas. 8 of the lowest paths were then tried in DFT. The record gives one that runs downhill from the gas if there is one, and otherwise the lowest, preferring those without side reactions. Each saddle has a negative curvature in DFT, and was followed down on both sides. A lower path, or another reaction altogether, may exist. Any barrier between the gas and the path's start wasn't searched for in DFT.", "clusters": "A value “on a cluster” is the slab's in HSE06-D3(BJ), plus the named method's less HSE06-D3(BJ)'s on C6H12N2O4Zr, which is cut from each structure around the reacting atoms, with H on its 4 cut bonds. A gas is its own cluster. Those runs are our DFT code's, all-electron and scalar-relativistic, with the functionals in x2c-TZVPPall with added diffuse functions, and with no counterpoise correction. CCSD(T) is on restricted Hartree–Fock orbitals, with a frozen core and frozen natural orbitals, in x2c-TZVPPall, and MP2 adds the step to x2c-QZVPPall with diffuse functions, without extrapolating. Whatever the cluster leaves out, such as most of a molecule's binding by dispersion, stays the hybrid's.", "zero_point_terms": "They are harmonic, from the vibrations of 12 atoms at and around the reacting bonds, with all the others held. Each is for r²SCAN+rVV10's own states, and needn't suit a method whose value is between others."}, "known_errors": ["This sort of step hasn't been checked against measurements. Where 17 of our saddles' energies from the gas were set against experiments, mostly for small molecules on silicon and metals, r²SCAN+rVV10 was off by 0.38 eV on average (70% of their mean size), and too low in 16. On the same structures the error was 0.30 eV (55%) in rev-vdW-DF2, 0.28 eV (51%) in RPBE.", "In 97 random steps of this kind, searched with one potential, a second search with twice the tries found a path more than 0.1 eV lower, or one with no barrier, in 16, where barriers averaged 0.9 eV. Three slower ones hadn't ended, and neither search can find a mechanism that wasn't among its routes.", "On our structures, mostly of non-metals, VASP's single points repeated 133 of r²SCAN+rVV10's barriers to 0.008 eV on average (1% of their mean size), and 159 reaction energies to 0.012 eV (1%). A finer k-mesh moved such values by under 0.01 eV on average (under 1%), and by 0.17 eV at most.", "Energies are electronic ones, extrapolated to no smearing, with no zero-point, thermal or entropy terms and no spin–orbit coupling. They hold for this slab and coverage, and the slab's size wasn't varied for this case."], "doubts": ["Ozone is partly a diradical, which one determinant describes poorly, so its barriers are less sure than the others'.", "Some of these results are doubtful; see the notes after them."], "reacting_bonds": {"site_and_mechanism": "across two of the ring's carbons", "bonds_to_form": ["C114–O141", "C115–O143"], "bonds_free_to_break_or_stay": ["Zr112–C114", "Zr112–C115"]}, "outcome": "One saddle was found on the path.", "values": [{"quantity": "barrier", "definition": "The energy of the saddle less that of the adsorbed complex. The path itself starts 0.28 eV above the latter, and no barrier between those two was calculated.", "eV": {"r²SCAN+rVV10": 0.71, "CCSD(T) on a cluster": null, "HSE06-D3(BJ)": 0.95, "rev-vdW-DF2": 0.49, "RPBE": 0.75, "ωB97M-V on a cluster": null}, "agreement": "The slab's 3 methods with dispersion span 0.46 eV, or 65% of r²SCAN+rVV10's value.", "zero_point_term_to_add_eV": {"r²SCAN+rVV10": 0.0}}, {"quantity": "saddle's energy from the gas", "definition": "The energy of the saddle less that of the reactants apart. It's negative where the saddle lies below the gas's level.", "eV": {"r²SCAN+rVV10": -0.23, "CCSD(T) on a cluster": null, "HSE06-D3(BJ)": 0.18, "rev-vdW-DF2": -0.21, "RPBE": 0.4, "ωB97M-V on a cluster": null}, "agreement": "The slab's 3 methods with dispersion disagree on the sign, and span 0.41 eV, or 178% of r²SCAN+rVV10's value. RPBE, without dispersion, has the opposite sign to r²SCAN+rVV10.", "zero_point_term_to_add_eV": {"r²SCAN+rVV10": 0.03}}, {"quantity": "reverse barrier", "definition": "The energy of the saddle less that of the path's end.", "eV": {"r²SCAN+rVV10": 0.66, "CCSD(T) on a cluster": null, "HSE06-D3(BJ)": 1.04, "rev-vdW-DF2": 0.47, "RPBE": 0.39, "ωB97M-V on a cluster": null}, "agreement": "The slab's 3 methods with dispersion span 0.57 eV, or 86% of r²SCAN+rVV10's value.", "zero_point_term_to_add_eV": {"r²SCAN+rVV10": -0.08}}, {"quantity": "adsorption energy, with the surface already a radical", "definition": "The energy of the adsorbed complex less that of the reactants apart. In that state the surface already has unpaired spins, so the gas isn't merely adsorbed. Only places near the reacting sites were searched.", "eV": {"r²SCAN+rVV10": -0.93, "CCSD(T) on a cluster": null, "HSE06-D3(BJ)": -0.77, "rev-vdW-DF2": -0.7, "RPBE": -0.35, "ωB97M-V on a cluster": null}, "agreement": "The slab's 3 methods with dispersion agree on the sign, and span 0.23 eV, or 25% of r²SCAN+rVV10's value. RPBE, without dispersion, has the same sign as r²SCAN+rVV10.", "zero_point_term_to_add_eV": {"r²SCAN+rVV10": 0.03}}, {"quantity": "reaction energy", "definition": "The energy of the path's end less that of the reactants apart. It's negative where the step releases energy. The product is the minimum in which this path ends, and may not be the lowest.", "eV": {"r²SCAN+rVV10": -0.88, "CCSD(T) on a cluster": null, "HSE06-D3(BJ)": -0.86, "rev-vdW-DF2": -0.68, "RPBE": 0.01, "ωB97M-V on a cluster": null}, "agreement": "The slab's 3 methods with dispersion agree on the sign, and span 0.20 eV, or 23% of r²SCAN+rVV10's value.", "zero_point_term_to_add_eV": {"r²SCAN+rVV10": 0.11}}], "rate_constants": {"about": "log₁₀ of rates in s⁻¹ over one saddle at one site, by harmonic transition-state theory. Each takes its method's energies, and r²SCAN+rVV10's quantum vibrations of the atoms that the zero-point terms cover, with those under 50 cm⁻¹ raised to that. The spread is that of the methods with dispersion. It isn't the whole error, since tunnelling, other paths, anharmonic motion and the other atoms' entropy are left out. None is given where a barrier is too low for the theory, or from a molecule that the method binds by under 3kT. They haven't been checked against measurements, and aren't rates of growth or etching.", "tables": [{"of": "From the gas over the saddle. It's for a free site and an ideal gas at 1 Torr, and holds while adsorbed molecules mostly desorb again. None is given where they would mostly fill the site.", "rates": [{"celsius": 100, "log10_per_second": {"r²SCAN+rVV10": null, "HSE06-D3(BJ)": -2.3, "rev-vdW-DF2": 3.0, "RPBE": -5.3}}, {"celsius": 200, "log10_per_second": {"r²SCAN+rVV10": 2.7, "HSE06-D3(BJ)": -1.6, "rev-vdW-DF2": 2.6, "RPBE": -4.0}, "spread_in_decades": 4.3}, {"celsius": 300, "log10_per_second": {"r²SCAN+rVV10": 2.4, "HSE06-D3(BJ)": -1.1, "rev-vdW-DF2": 2.3, "RPBE": -3.1}, "spread_in_decades": 3.5}, {"celsius": 400, "log10_per_second": {"r²SCAN+rVV10": 2.3, "HSE06-D3(BJ)": -0.8, "rev-vdW-DF2": 2.2, "RPBE": -2.4}, "spread_in_decades": 3.1}]}, {"of": "From the adsorbed complex over the saddle. The molecule can desorb instead, so this doesn't rank gases by how readily they react.", "rates": [{"celsius": 100, "log10_per_second": {"r²SCAN+rVV10": 2.1, "HSE06-D3(BJ)": -1.2, "rev-vdW-DF2": 5.0, "RPBE": 1.5}, "spread_in_decades": 6.2}, {"celsius": 200, "log10_per_second": {"r²SCAN+rVV10": 4.1, "HSE06-D3(BJ)": 1.5, "rev-vdW-DF2": 6.4, "RPBE": 3.6}, "spread_in_decades": 4.9}, {"celsius": 300, "log10_per_second": {"r²SCAN+rVV10": 5.4, "HSE06-D3(BJ)": 3.2, "rev-vdW-DF2": 7.3, "RPBE": 5.0}, "spread_in_decades": 4.1}, {"celsius": 400, "log10_per_second": {"r²SCAN+rVV10": 6.3, "HSE06-D3(BJ)": 4.5, "rev-vdW-DF2": 7.9, "RPBE": 6.0}, "spread_in_decades": 3.4}]}, {"of": "Backwards from the path's end over the saddle.", "rates": [{"celsius": 100, "log10_per_second": {"r²SCAN+rVV10": 5.3, "HSE06-D3(BJ)": 0.1, "rev-vdW-DF2": 7.8, "RPBE": 8.9}, "spread_in_decades": 7.7}, {"celsius": 200, "log10_per_second": {"r²SCAN+rVV10": 7.1, "HSE06-D3(BJ)": 3.0, "rev-vdW-DF2": 9.1, "RPBE": 9.9}, "spread_in_decades": 6.1}, {"celsius": 300, "log10_per_second": {"r²SCAN+rVV10": 8.3, "HSE06-D3(BJ)": 4.9, "rev-vdW-DF2": 9.9, "RPBE": 10.6}, "spread_in_decades": 5.0}, {"celsius": 400, "log10_per_second": {"r²SCAN+rVV10": 9.1, "HSE06-D3(BJ)": 6.2, "rev-vdW-DF2": 10.5, "RPBE": 11.1}, "spread_in_decades": 4.3}]}]}, "notes": ["A separate search over sites and conformers found no product of this equation alone that lies more than 0.05 eV below this path's.", "CCSD(T) on a cluster gave no energy for the arriving gas, the saddle and the adsorbed complex. A closed shell or a doublet on the cluster can't stand for the slab's spin.", "ωB97M-V on a cluster gave no energy for the arriving gas, the saddle and the adsorbed complex. A closed shell or a doublet on the cluster can't stand for the slab's spin."], "states": {"about": "All of these are r²SCAN+rVV10's, unless a key names another method. An atom's number is its place in the cell, and a bonded neighbour is any atom within about 1.3 times the sum of the covalent radii, which at a saddle can be a mere contact. Energies count from the surface before the step, with any arriving gas far away. An imaginary wavenumber is from DFT's curvature along a direction that the optimiser's model gave, so its size is a lower limit. Stiff vibrations are the harmonic ones above 1300 cm⁻¹, of the atoms around the reacting bonds alone. Atoms' moments are Hirshfeld's. A slab's gap and edges are those of the whole thin slab at its k-points, surface states and underside included, so they aren't the material's own. Where a molecule has no bound empty level, its LUMO is a state of its box. The dipole is the whole cell's, and is positive where its positive end is on top.", "in_order": [{"state": "the surface before the step", "is": "a minimum", "lengths_Å": {"Zr112–C114": 2.51, "Zr112–C115": 2.53}, "stiff_vibrations_per_cm": [1309, 1352, 1427, 1445, 3206, 3218, 3231, 3235], "bonded_neighbours_Å": {"Zr112": "O98 2.00, N133 2.02, N124 2.13, C114 2.51, C113 2.51, C115 2.53, C117 2.54, C116 2.55, C132 2.77", "C114": "H119 1.08, C115 1.41, C113 1.42, Zr112 2.51", "C115": "H120 1.08, C114 1.41, C116 1.42, Zr112 2.53"}, "bader_charges_e": {"Zr112": 2.36, "C114": -0.17, "C115": -0.15}, "gap_eV": {"r²SCAN+rVV10": 4.06, "HSE06-D3(BJ)": 4.98}, "band_edges_from_the_vacuum_eV": {"r²SCAN+rVV10": {"highest_filled": -5.36, "lowest_empty": -1.3}, "HSE06-D3(BJ)": {"highest_filled": -5.95, "lowest_empty": -0.97}}, "dipole_e_Å": 0.51}, {"state": "the arriving gas", "is": "a molecule of O₃", "bonded_neighbours_Å": {"O141": "O142 1.27", "O143": "O142 1.27"}, "bader_charges_e": {"O141": -0.1, "O143": -0.1}, "moments_muB": {"molecule": 0.0, "O141": 0.34, "O143": -0.34}, "homo_lumo_gap_eV": {"r²SCAN+rVV10": 2.37, "HSE06-D3(BJ)": 4.42}}, {"state": "the adsorbed complex", "is": "a minimum off the path, the lowest that was found with the gas whole, which may lie at another site", "energy_eV": -0.93, "lengths_Å": {"O143–H109": 1.6, "O143–H104": 1.62}, "stiff_vibrations_per_cm": [1301, 1348, 1428, 1432, 3207, 3221, 3231, 3236], "bonded_neighbours_Å": {"H104": "O100 1.00", "H109": "O106 1.01", "O143": "O142 1.45"}, "bader_charges_e": {"H104": 0.66, "H109": 0.65, "O143": -0.61, "sum over the atoms from the gas": -0.78}, "moments_muB": {"cell": 0.0, "N124": 0.62, "O141": -0.51, "O142": -0.37}, "gap_eV": {"r²SCAN+rVV10": 0.46, "HSE06-D3(BJ)": 1.65}, "dipole_e_Å": 0.89}, {"state": "the path's start", "is": "a minimum", "energy_eV": -0.66, "lengths_Å": {"C114–O141": 2.95, "C115–O143": 3.45, "Zr112–C114": 2.49, "Zr112–C115": 2.52}}, {"state": "the saddle", "is": "a saddle", "energy_eV": -0.23, "lengths_Å": {"C114–O141": 1.68, "C115–O143": 2.68, "Zr112–C114": 2.74, "Zr112–C115": 2.63}, "angles_deg": {"Zr112–C114–O141": 165, "Zr112–C115–O143": 160}, "imaginary_wavenumber_per_cm": 247, "stiff_vibrations_per_cm": [1379, 1435, 3186, 3224, 3237, 3254], "bonded_neighbours_Å": {"Zr112": "O98 2.00, N133 2.02, N124 2.03, C113 2.52, C117 2.58, C116 2.60, C115 2.63, C114 2.74, C132 2.75", "C114": "H119 1.08, C113 1.47, C115 1.48, O141 1.68, Zr112 2.74", "C115": "H120 1.08, C116 1.39, C114 1.48, Zr112 2.63", "O141": "O142 1.39, C114 1.68", "O143": "O142 1.34"}, "bader_charges_e": {"Zr112": 2.34, "C114": 0.14, "C115": -0.1, "O141": -0.35, "O143": -0.39, "sum over the atoms from the gas": -0.72}, "gap_eV": {"r²SCAN+rVV10": 1.13, "HSE06-D3(BJ)": 1.62}, "dipole_e_Å": 0.61}, {"state": "the path's end", "is": "a minimum", "energy_eV": -0.88, "lengths_Å": {"C114–O141": 1.47, "C115–O143": 1.46, "Zr112–C114": 2.95, "Zr112–C115": 2.93}, "stiff_vibrations_per_cm": [1303, 1329, 1341, 1352, 2989, 3129, 3206, 3238], "bonded_neighbours_Å": {"Zr112": "O98 2.02, N124 2.02, N133 2.03, C113 2.43, C117 2.53, C116 2.61, C132 2.75", "C114": "H119 1.09, O141 1.47, C113 1.49, C115 1.57", "C115": "H120 1.10, O143 1.46, C116 1.51, C114 1.57", "O141": "O142 1.43, C114 1.47", "O143": "C115 1.46, O142 1.47"}, "bader_charges_e": {"Zr112": 2.32, "C114": 0.39, "C115": 0.4, "O141": -0.51, "O143": -0.54, "sum over the atoms from the gas": -1.11}, "gap_eV": {"r²SCAN+rVV10": 2.98, "HSE06-D3(BJ)": 3.9}, "dipole_e_Å": 0.5}]}, "structures": {"about": "Positions in Å of the reacting groups and the atoms that hold them, with the vacuum along +z. The slab is periodic in its plane, so two bonded atoms may be printed a cell apart. The minima and saddles are r²SCAN+rVV10's.", "the path's start": "Zr112 1.09 11.05 15.86; C113 3.21 9.94 16.57; C114 2.49 8.99 15.81; C115 1.33 8.63 16.54; C116 1.34 9.36 17.75; H119 2.76 8.65 14.82; H120 0.57 7.93 16.21; O141 3.74 6.32 15.61; O142 2.75 5.78 14.95; O143 1.78 5.31 15.73", "the saddle": "Zr112 1.01 10.87 15.86; C113 3.04 9.44 16.30; C114 2.26 8.45 15.54; C115 1.02 8.27 16.31; C116 1.19 8.90 17.55; H119 2.23 8.50 14.46; H120 0.15 7.75 15.96; O141 3.18 7.06 15.76; O142 2.49 6.00 15.19; O143 1.46 5.65 15.97", "the path's end": "Zr112 1.02 10.94 15.92; C113 2.97 9.58 16.40; C114 2.57 8.47 15.49; C115 1.16 8.01 16.00; C116 1.03 8.73 17.32; H119 2.62 8.65 14.42; H120 0.36 8.18 15.27; O141 3.37 7.28 15.80; O142 2.50 6.22 15.43; O143 1.29 6.57 16.18"}, "notes_on_the_results": {"doubts": ["In the adsorbed complex the surface's own atoms have moments of 1.0 μB in all, where they had almost none. So an electron has already passed, or a bond has opened, and any value that counts from that state isn't from the unreacted gas."]}, "run_times": ["search for the lowest product with the learned potential PET-MAD and D3(BJ), 2 runs (143 to 150 atoms): 639 to 749 s each on 16 vCPUs (AMD EPYC, Intel Xeon).", "first guesses at the step's saddles with the learned potential PET-MAD and D3(BJ), 2 runs (143 to 150 atoms): 556 to 724 s each on 16 vCPUs (AMD EPYC).", "relaxations with a learned potential, and not DFT, 3 runs (140 to 143 atoms): 36 to 55 s each on one shared H100.", "checks of the proposed structures with the learned potential PET-MAD and D3(BJ), 3 runs (143 to 150 atoms): 34 to 325 s each on 8 vCPUs (AMD EPYC).", "r²SCAN+rVV10 relaxation in our DFT code, with the learned potential PET-MAD choosing the steps, 14 runs (112 to 143 atoms): 32 to 3,157 s each on 16 vCPUs (AMD EPYC, Intel Xeon).", "r²SCAN+rVV10 single point in our DFT code, with a search for lower electronic states, 17 runs (112 to 143 atoms): 43 to 491 s each on 16 vCPUs (AMD EPYC, Intel Xeon).", "r²SCAN+rVV10 relaxation of a molecule in our DFT code, with the learned potential PET-MAD choosing the steps (38 atoms): 38 s on 16 vCPUs (AMD EPYC).", "r²SCAN+rVV10 single point of a molecule in our DFT code, with a search for lower electronic states (38 atoms): 39 s on 16 vCPUs (AMD EPYC).", "search for the step's paths with the learned potential PET-MAD and D3(BJ) (143 atoms): 7,429 s on 16 vCPUs (AMD EPYC).", "searches for saddles and their ends with a learned potential, and not DFT, 3 runs (143 atoms): 16 to 73 s each on one shared H100.", "turning groups about their bonds, with no energies: 2 s on 4 vCPUs (Intel Xeon).", "r²SCAN+rVV10 relaxation of a molecule in our DFT code, with the learned potential PET-MAD choosing the steps, 2 runs (3 atoms): 18 to 55 s each on 8 vCPUs (AMD EPYC).", "r²SCAN+rVV10 single point of a molecule in our DFT code, with a search for lower electronic states, 2 runs (3 atoms): 31 to 55 s each on 8 vCPUs (AMD EPYC).", "r²SCAN+rVV10 search for saddles and their ends in our DFT code, with the learned potential PET-MAD choosing the steps (143 atoms): 11,562 s on 16 vCPUs (Intel Xeon).", "rev-vdW-DF2 single point of a molecule in our DFT code, with a search for lower electronic states (3 atoms): 19 s on 8 vCPUs (AMD EPYC).", "RPBE single point of a molecule in our DFT code, with a search for lower electronic states (3 atoms): 10 s on 8 vCPUs (AMD EPYC).", "HSE06-D3(BJ) single point of a molecule in our DFT code, with a search for lower electronic states (3 atoms): 12 s on 8 vCPUs (AMD EPYC).", "rev-vdW-DF2 single point in our DFT code, with a search for lower electronic states (140 atoms): 73 s on 16 vCPUs (Intel Xeon).", "RPBE single point in our DFT code, with a search for lower electronic states (140 atoms): 40 s on 16 vCPUs (AMD EPYC).", "HSE06-D3(BJ) single point in our DFT code, with a search for lower electronic states (140 atoms): 14 s on one H200.", "rev-vdW-DF2 single points on 3 structures in our DFT code, with a search for lower electronic states (143 atoms): 278 s on 16 vCPUs (AMD EPYC).", "RPBE single points on 3 structures in our DFT code, with a search for lower electronic states (143 atoms): 207 s on 16 vCPUs (Intel Xeon).", "HSE06-D3(BJ) single points on 3 structures in our DFT code, with a search for lower electronic states (143 atoms): 56 s on one H100.", "r²SCAN+rVV10 force constants by finite differences in our DFT code, 4 runs (140 to 143 atoms): 578 to 6,663 s each on 16 vCPUs (AMD EPYC, Intel Xeon).", "r²SCAN+rVV10 force constants by finite differences in our DFT code (3 atoms): 103 s on 8 vCPUs (AMD EPYC).", "single points of a molecule or a capped cluster in HSE06-D3(BJ), ωB97M-V, r²SCAN+rVV10, in a triple-zeta basis, in our DFT code, 2 runs (22 to 25 atoms): 35 to 48 s each on 8 vCPUs (AMD EPYC).", "CCSD(T) of a molecule or a capped cluster in a triple-zeta basis, with MP2 in a quadruple-zeta one, in our DFT code, 2 runs (22 to 25 atoms): 82 to 252 s each on 32 vCPUs (AMD EPYC)."]}